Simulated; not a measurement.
{"material": "amorphous SiO₂/largely crystalline HfO₂ with an oxide layer of 50% Lu and 50% Y", "family": "dipole layers between amorphous silica and largely crystalline hafnia", "design": {"dopant": "Lu", "codopant": "Y", "share": 50}, "added_cations_1e14_per_cm2": {"Lu": 3.63, "Y": 3.63}, "method": "Learned potentials made this structure. NEP89 quenched the two films, and PET-MAD relaxed them, and then, with every mass set to 25 u, melted the middle of the stack at 5000 K, held it at 3200 K for 4.5 ps, cooled it to 1400 K in 9 ps and then to 100 K, and relaxed it. r²SCAN at 500 eV (PAW, Γ point, dipole correction) then relaxed it for up to 12 steps, towards 0.12 eV/Å. Atoms tagged 0 stayed where the potentials put them, and those tagged 2 moved as one body. The undoped stacks' and crystalline oxides' values were calculated beforehand in the DFT code, with the same PAW files. A threshold shift is the vacuum step of a blank, which is the same stack with a layer of HfO₂, less this stack's.", "check_against_measurements": "This method missed its check: for six elements, differences between mean shifts were 0.32 V off, where 0.25 was allowed and predicting no change gives 0.44. That supports a large change's direction, and not its size. The other quantities are unchecked. No measured shift was compared for Lu. Measured with Y alone, in other stacks: −0.14 V for 0.1 nm of its oxide, and −0.22 V for 0.7 nm (Zheng et al., IEEE Transactions on Electron Devices, 2022).", "limits": "There is no silicon channel, gate metal or fixed charge, and the layer was put at the interface by hand. The potentials have no explicit long-range electrostatics. PET-MAD's energies favour large dipoles more than r²SCAN's do, so it probably exaggerates differences between layers. The slab's free faces can set its gap. The melt's height is fixed by an assumed volume for each oxide, which the added thickness mostly repeats.", "note": "This is one small glass. Its step scatters from glass to glass by 0.6 to 1.2 V, depending on the layer, so only the mean of many is a prediction. A state's shares are as the DFT code divides it among the atoms, and another division would give other shares.", "zero_of_the_shifts": "The blank only adds HfO₂ to HfO₂, which should shift nothing, yet its vacuum step lies 0.26 ± 0.05 V from that of the stack with no layer, for an unknown cause. So the zero of these shifts is unsure by about that much, and those from the blank were mostly more negative than the measured ones.", "threshold_shift_of_all_cells_V": {"mean": -0.373, "standard_error": 0.077, "cells": 128, "mean_from_the_stack_with_no_layer": -0.108}, "r2SCAN": {"vacuum_step_hafnia_less_silica_eV": -1.905, "slab_gap_eV": 3.559, "highest_filled_state_shares": {"O": 0.94, "Si": 0.04, "Hf": 0.0, "Lu": 0.01, "Y": 0.0}, "lowest_empty_state_shares": {"O": 0.43, "Si": 0.0, "Hf": 0.56, "Lu": 0.0, "Y": 0.0}, "threshold_shift_V": 0.209, "largest_force_left_eV_per_angstrom": 0.118, "dopants": {"Lu": {"effective_coordination_number": 5.29, "oxygen_bond_angstrom": 2.224, "share_of_its_oxygens_on_Si": 0.32, "share_of_its_oxygens_on_Hf": 0.58}, "Y": {"effective_coordination_number": 5.53, "oxygen_bond_angstrom": 2.284, "share_of_its_oxygens_on_Si": 0.35, "share_of_its_oxygens_on_Hf": 0.55}}, "Si_O_Si_bridges": 45, "oxygens_on_one_Si": 7, "O_O_bonds": 0}, "structure_from_the_learned_potentials": {"cell_angstrom": [10.5, 10.5, 29.0], "elements": "O O O O O Si Si O O O O O O O Si O O Si O O O Si Si Si Si O O Si O O O Si O Si O O O O O O O Si O O O Si O Si O O Si Si O O Si O Si O O Si Si O O O Si O Si O O Si O Si O O O O Hf Hf O Hf Hf O O O O O O O O Hf O O Hf Hf O Hf O Hf Hf O O O Hf O Hf Hf O Hf O Hf O O O O Hf O Hf Hf O Hf O Hf O Hf O O O O O O O O O O O O O O O Hf Hf Hf O O O Lu O O O Y O O O O Lu O Y Lu O Y Y O Lu O", "tags": "00010000110000011110000101110100111110010010011010111110110100111001111021121221221111122221212221111121122211212212122211121112221211222121211211111111111111111111", "positions_angstrom": [[8.595, 2.858, 5.145], [7.49, 2.323, 7.455], [4.572, 2.184, 7.739], [4.105, 6.705, 12.054], [8.938, 7.068, 8.396], [7.246, 3.088, 6.046], [4.482, 1.883, 6.15], [7.182, 4.684, 6.328], [6.753, 10.47, 14.882], [4.944, 0.024, 9.184], [0.291, 10.341, 7.809], [3.583, 8.041, 5.693], [9.866, 8.601, 6.103], [5.073, 6.066, 6.257], [10.054, 2.414, 5.747], [10.025, 4.651, 11.524], [1.825, 5.617, 12.02], [4.961, 1.627, 9.228], [3.836, 2.199, 10.283], [5.875, 2.416, 5.466], [7.478, 7.368, 6.294], [3.532, 6.531, 6.297], [8.811, 2.454, 8.377], [3.95, 8.39, 11.616], [6.568, 6.095, 6.831], [8.828, 3.713, 9.352], [3.017, 9.606, 10.789], [4.01, 2.49, 11.861], [2.935, 6.519, 7.817], [3.393, 5.039, 9.931], [10.207, 0.818, 5.409], [3.209, 9.513, 6.28], [3.938, 4.054, 12.242], [9.799, 8.838, 11.674], [0.081, 9.731, 12.757], [5.477, 1.927, 12.358], [9.017, 1.149, 9.285], [2.65, 5.409, 5.483], [6.499, 6.269, 8.452], [6.382, 2.029, 9.938], [4.184, 0.282, 5.905], [2.167, 3.931, 6.024], [0.972, 5.764, 9.539], [8.343, 9.506, 7.922], [10.048, 2.59, 7.357], [7.654, 6.828, 9.423], [6.712, 7.244, 15.782], [9.527, 10.202, 8.819], [7.986, 5.778, 10.567], [0.786, 3.398, 5.321], [3.354, 5.381, 11.524], [2.449, 1.897, 14.306], [9.856, 9.394, 10.163], [4.413, 7.967, 9.975], [0.516, 5.874, 11.113], [2.064, 4.099, 7.658], [3.832, 9.351, 9.359], [2.982, 9.823, 19.291], [1.741, 9.798, 5.685], [8.604, 4.337, 10.815], [8.673, 8.107, 7.127], [3.147, 9.31, 7.883], [10.396, 7.309, 11.562], [5.503, 9.098, 12.106], [6.887, 8.127, 11.956], [3.262, 2.797, 5.619], [2.335, 5.307, 8.729], [7.145, 8.055, 10.331], [7.851, 0.93, 12.126], [6.916, 2.02, 11.504], [6.585, 6.943, 12.961], [0.245, 10.005, 6.219], [3.996, 2.749, 23.789], [2.695, 2.729, 19.99], [2.67, 6.814, 19.563], [1.555, 2.748, 23.849], [7.152, 0.88, 19.599], [2.704, 4.498, 23.424], [9.204, 7.998, 21.835], [9.931, 9.904, 17.366], [0.116, 6.247, 22.325], [9.245, 9.753, 23.785], [5.251, 6.101, 20.176], [0.786, 0.766, 17.695], [9.801, 9.624, 15.426], [5.323, 9.907, 20.313], [3.271, 1.647, 17.806], [9.244, 2.752, 23.787], [6.803, 2.75, 23.842], [2.703, 0.998, 23.423], [6.484, 1.0, 22.024], [8.273, 8.248, 17.675], [7.95, 4.499, 23.416], [2.971, 4.825, 19.973], [1.554, 9.746, 23.848], [0.117, 2.75, 22.319], [9.207, 1.006, 21.831], [1.4, 2.557, 18.373], [4.027, 1.094, 19.61], [10.394, 8.683, 19.034], [7.804, 3.032, 19.255], [5.475, 2.619, 20.184], [2.703, 7.996, 23.425], [1.167, 4.704, 19.022], [8.158, 6.266, 16.705], [5.365, 6.25, 22.315], [6.48, 4.5, 22.025], [7.951, 7.999, 23.417], [2.295, 0.37, 14.916], [6.103, 4.358, 19.122], [3.956, 1.0, 21.837], [9.869, 3.338, 17.672], [6.804, 6.25, 23.84], [3.997, 9.752, 23.794], [8.693, 7.905, 19.674], [3.955, 8.004, 21.838], [4.19, 8.197, 19.666], [7.953, 1.0, 23.414], [1.232, 0.999, 22.033], [0.119, 9.747, 22.318], [10.009, 6.276, 20.099], [9.564, 4.292, 19.568], [1.188, 2.838, 14.282], [5.366, 2.75, 22.316], [4.137, 4.51, 18.435], [0.019, 2.718, 20.202], [7.778, 5.666, 18.676], [1.23, 4.5, 22.038], [1.556, 6.247, 23.855], [3.999, 6.25, 23.791], [7.971, 9.669, 20.082], [6.804, 9.75, 23.843], [4.825, 8.384, 17.885], [8.348, 0.71, 17.827], [9.201, 4.506, 21.832], [3.952, 4.504, 21.835], [9.245, 6.249, 23.796], [1.953, 3.694, 16.736], [1.232, 7.994, 22.036], [8.02, 2.668, 16.937], [5.365, 9.751, 22.319], [4.012, 3.782, 16.437], [8.315, 8.82, 12.411], [6.481, 8.001, 22.026], [10.175, 6.118, 16.543], [5.03, 7.046, 14.42], [3.277, 8.699, 13.163], [5.741, 0.673, 18.25], [6.082, 3.528, 17.237], [4.798, 0.015, 13.833], [3.005, 1.578, 12.754], [7.615, 3.473, 11.726], [1.453, 8.584, 16.681], [4.533, 9.127, 15.464], [6.402, 9.244, 16.671], [8.993, 2.044, 15.344], [1.005, 6.933, 18.148], [8.646, 0.352, 14.009], [8.237, 4.453, 15.912], [1.295, 9.034, 14.381], [3.065, 10.005, 17.034], [4.206, 5.38, 15.416], [10.485, 3.93, 15.639], [3.881, 2.334, 15.009]]}, "structure_after_r2SCAN": {"cell_angstrom": [10.5, 10.5, 29.0], "elements": "O O O O O Si Si O O O O O O O Si O O Si O O O Si Si Si Si O O Si O O O Si O Si O O O O O O O Si O O O Si O Si O O Si Si O O Si O Si O O Si Si O O O Si O Si O O Si O Si O O O O Hf Hf O Hf Hf O O O O O O O O Hf O O Hf Hf O Hf O Hf Hf O O O Hf O Hf Hf O Hf O Hf O O O O Hf O Hf Hf O Hf O Hf O Hf O O O O O O O O O O O O O O O Hf Hf Hf O O O Lu O O O Y O O O O Lu O Y Lu O Y Y O Lu O", "tags": "00010000110000011110000101110100111110010010011010111110110100111001111021121221221111122221212221111121122211212212122211121112221211222121211211111111111111111111", "positions_angstrom": [[8.595, 2.858, 5.145], [7.49, 2.323, 7.455], [4.572, 2.184, 7.739], [4.256, 6.584, 11.937], [8.938, 7.068, 8.396], [7.246, 3.088, 6.046], [4.482, 1.883, 6.15], [7.182, 4.684, 6.328], [6.988, 10.487, 14.77], [5.028, -0.02, 9.136], [0.291, 10.341, 7.809], [3.583, 8.041, 5.693], [9.866, 8.601, 6.103], [5.073, 6.066, 6.257], [10.054, 2.414, 5.747], [10.071, 4.656, 11.526], [1.907, 5.586, 12.016], [5.029, 1.586, 9.179], [3.901, 2.142, 10.218], [5.875, 2.416, 5.466], [7.478, 7.368, 6.294], [3.532, 6.531, 6.297], [8.811, 2.454, 8.377], [4.056, 8.289, 11.541], [6.568, 6.095, 6.831], [8.86, 3.724, 9.338], [3.109, 9.52, 10.758], [4.093, 2.395, 11.787], [2.935, 6.519, 7.817], [3.402, 4.967, 9.896], [10.207, 0.818, 5.409], [3.209, 9.513, 6.28], [3.949, 3.942, 12.206], [9.894, 8.818, 11.616], [0.187, 9.763, 12.637], [5.583, 1.897, 12.279], [9.033, 1.15, 9.293], [2.65, 5.409, 5.483], [6.499, 6.269, 8.452], [6.452, 2.019, 9.87], [4.184, 0.282, 5.905], [2.167, 3.931, 6.024], [0.992, 5.782, 9.546], [8.343, 9.506, 7.922], [10.048, 2.59, 7.357], [7.67, 6.809, 9.406], [6.95, 7.106, 15.57], [9.527, 10.202, 8.819], [8.017, 5.773, 10.559], [0.786, 3.398, 5.321], [3.421, 5.289, 11.486], [2.621, 1.7, 14.157], [9.904, 9.331, 10.104], [4.523, 7.923, 9.895], [0.589, 5.856, 11.125], [2.064, 4.099, 7.658], [3.904, 9.313, 9.321], [3.305, 9.604, 19.052], [1.741, 9.798, 5.685], [8.653, 4.34, 10.805], [8.673, 8.107, 7.127], [3.147, 9.31, 7.883], [10.527, 7.304, 11.609], [5.599, 9.016, 12.066], [6.997, 8.087, 11.896], [3.262, 2.797, 5.619], [2.335, 5.307, 8.729], [7.223, 8.076, 10.279], [7.927, 0.866, 12.011], [7.005, 1.986, 11.422], [6.726, 6.855, 12.839], [0.245, 10.005, 6.219], [4.362, 2.535, 23.496], [2.979, 2.487, 19.737], [2.989, 6.575, 19.308], [1.92, 2.534, 23.556], [7.448, 0.639, 19.345], [3.07, 4.284, 23.13], [9.57, 7.783, 21.542], [10.186, 9.674, 17.158], [0.481, 6.033, 22.032], [9.611, 9.539, 23.492], [5.66, 5.949, 19.899], [1.067, 0.518, 17.489], [9.96, 9.434, 15.237], [5.68, 9.697, 20.021], [3.555, 1.438, 17.545], [9.61, 2.538, 23.494], [7.169, 2.536, 23.549], [3.069, 0.783, 23.13], [6.85, 0.786, 21.731], [8.542, 8.071, 17.455], [8.316, 4.285, 23.123], [3.196, 4.565, 19.734], [1.92, 9.532, 23.555], [0.483, 2.535, 22.026], [9.572, 0.792, 21.538], [1.666, 2.316, 18.114], [4.34, 0.878, 19.328], [10.69, 8.434, 18.786], [8.095, 2.852, 18.997], [5.794, 2.386, 19.906], [3.069, 7.782, 23.132], [1.444, 4.481, 18.753], [8.412, 6.12, 16.445], [5.731, 6.036, 22.022], [6.846, 4.286, 21.732], [8.316, 7.785, 23.124], [2.438, 0.196, 14.785], [6.402, 4.167, 18.869], [4.322, 0.786, 21.544], [10.153, 3.112, 17.421], [7.17, 6.036, 23.547], [4.363, 9.538, 23.501], [8.984, 7.659, 19.424], [4.321, 7.79, 21.545], [4.508, 7.952, 19.389], [8.319, 0.786, 23.121], [1.598, 0.785, 21.74], [0.485, 9.533, 22.025], [10.333, 6.061, 19.829], [9.859, 4.083, 19.29], [1.403, 2.687, 14.073], [5.732, 2.535, 22.023], [4.415, 4.297, 18.233], [0.331, 2.51, 19.927], [8.088, 5.487, 18.418], [1.596, 4.286, 21.744], [1.922, 6.033, 23.562], [4.365, 6.036, 23.498], [8.31, 9.452, 19.831], [7.17, 9.536, 23.55], [5.131, 8.144, 17.62], [8.629, 0.512, 17.586], [9.567, 4.291, 21.539], [4.318, 4.29, 21.542], [9.611, 6.035, 23.503], [2.218, 3.496, 16.508], [1.598, 7.78, 21.743], [8.274, 2.465, 16.688], [5.731, 9.536, 22.026], [4.267, 3.576, 16.239], [8.424, 8.774, 12.371], [6.847, 7.787, 21.733], [10.442, 5.961, 16.285], [5.185, 6.954, 14.301], [3.362, 8.508, 13.073], [6.04, 0.458, 17.969], [6.337, 3.327, 16.997], [5.049, -0.001, 13.732], [3.151, 1.372, 12.614], [7.688, 3.438, 11.703], [1.682, 8.381, 16.425], [4.81, 9.022, 15.272], [6.688, 9.128, 16.471], [9.303, 1.935, 15.109], [1.307, 6.715, 17.892], [8.887, 0.272, 13.831], [8.48, 4.288, 15.728], [1.446, 8.858, 14.165], [3.29, 9.797, 16.799], [4.435, 5.202, 15.256], [10.726, 3.793, 15.423], [4.091, 2.116, 14.813]]}, "run_times": ["melt and quench of 2 cells with the learned potential PET-MAD, 64 runs (164 atoms): 2,047 to 5,212 s each on 4 vCPUs (AMD EPYC, Intel Xeon).", "r²SCAN relaxation, 128 runs (164 atoms): 135 to 1,045 s each on 16 vCPUs (AMD EPYC, Intel Xeon).", "HSE06 single point, 4 runs (164 atoms): 810 to 1,024 s each on 16 vCPUs (Intel Xeon)."]}